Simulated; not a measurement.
{"conductor": "RhSi (MnP type)", "space_group": "Pnma (62)", "shape": "a free-standing wire along [001]", "atoms_in_the_bare_cut's_repeat": "Rh7Si7", "nominal_diameter_nm_at_r²SCAN's_lattice": 0.62, "series": ["The wires of RhSi (MnP type) along [001]"], "about": "The ballistic conductance counts the channels that are open along the current, with the atoms at rest. It's the most that this perfect periodic structure could pass, with ideal contacts, and isn't a resistivity: a real line conducts far less once it's longer than a mean free path, and roughness can scatter its surface's states most.", "method": "Plane-wave PAW DFT in VASP, in r²SCAN, PBEsol, RPBE and PBEsol+SOC, at 450 eV, with the datasets Si and Rh_pv, about 11 Å of vacuum and no dipole correction. The structure is r²SCAN's, and in PBEsol and RPBE it's scaled evenly to that method's own bulk volume, without being relaxed again. PBEsol+SOC adds spin–orbit coupling to PBEsol's converged potential, without further self-consistency. The self-consistent run, which gives the work function, has a Gaussian smearing of 0.06 eV, and k-points that span 60 Å or more. In its fixed potential we took the bands and their slopes at 31 k-points in r²SCAN, on a mesh that is 4 times as fine near the Fermi level. Our own script then continued each level linearly across its cell of that mesh, found the chemical potential at 300 K, and averaged the number of open channels over the electrons' energies. The bulk's values are calculated likewise, along the same direction. The nominal diameter and cross-section are those of a cylinder that holds the conductor's atoms at the bulk's mean volume for an atom. The excess energy is at 0 K, over as much of the bulk crystal as its atoms make. 1 fΩ m² is 10⁻¹⁵ Ω m², and one quantum is 77.5 µS.", "structure_found_by": "Of the round cuts of about this diameter through the crystal, we took the one that breaks the fewest bonds for its girth and keeps near the formula, by a count of bonds and not by DFT. It keeps r²SCAN's bulk lattice along its axis, in the shortest repeat. PBEsol relaxed all its atoms, both as cut and from a shaken start with no symmetry. The shaken one ended no lower, to within 6 meV, so r²SCAN then relaxed the other. Longer repeats and other packings weren't searched, so it needn't be the lowest form, and a real wire might reconstruct or break up. r²SCAN's relaxation has 0.1 eV of smearing, and k-points that span 80 Å or more. With those it also tried a start with parallel moments and one with mixed signs. No moment of 0.1 μB stayed that lowers the cell by 3 meV, so the final runs start with no spin. r²SCAN was also searched again with its final run's settings, from parallel and mixed moments, and the lowest settled state is taken if it's over 3 meV lower, in that method alone and with no further relaxation.", "tests": "Our sums gave free electrons' exact conductance within 1% in one, two and three dimensions, but they can miscount at a node or a small gap, usually upwards, unless the mesh there is very fine. Several metals' bulk conductances are within about 1% of those that a second code, our DFT code, gave by another method, and CoSi's and CuAl2's within 3%. A finer mesh moved most tested bulks' by at most about 1%. In six wires, of Cu, Ru, Mo, NiAl, CoSi and NbAs, a cutoff of 600 eV, 5 Å more vacuum or denser k-points in the self-consistent run moved r²SCAN's conductance by at most 1.3%, its excess energy by 0.2% and its work function by 0.09 eV (2%). Two other settings matter more. ", "lab_check": "The conductance hasn't been checked against measurements. The work functions missed our check, on 24 clean faces of ten elements, in films of 1.5 nm or more, against Derry, Kern and Worth's recommended values (as arXiv:1902.07811 quotes them). On average r²SCAN's were 0.28 eV (5.9%) off, PBEsol's 0.20 eV (4.2%) and RPBE's 0.41 eV (8.7%), mostly too low, where our mark was 5%. Their changes between faces were 38 to 43% off, against a mark of 35%, though about 89% had the right sign.", "results": {"r²SCAN": {"ballistic_conductance_along": {"[001]": {"in_quanta_of_2e2_over_h": 1.03, "per_area_of_the_cross_section_per_fOhm_m2": 0.265, "the_bulk's_per_fOhm_m2": 0.239, "over_the_bulk's": 1.11, "quanta_with_the_chemical_potential_shifted_by_eV": {"-0.2": 0.771, "-0.1": 1.01, "+0.1": 1.34, "+0.2": 1.16}, "conductivity_over_the_bulk's_if_all_states_had_one_lifetime": 1.67}}, "density_of_states_at_the_chemical_potential_per_eV_and_atom_of_the_conductor": 0.156, "the_bulk's_density_of_states": 0.266, "work_function_eV": 4.44, "excess_energy_eV_per_atom": 1.209, "excess_energy_per_nominal_surface_J_m2": 2.19}, "PBEsol": {"lengths_scaled_by": 0.9957, "ballistic_conductance_along": {"[001]": {"in_quanta_of_2e2_over_h": 1.06, "per_area_of_the_cross_section_per_fOhm_m2": 0.276, "the_bulk's_per_fOhm_m2": 0.24, "over_the_bulk's": 1.15, "quanta_with_the_chemical_potential_shifted_by_eV": {"-0.2": 0.704, "-0.1": 1.06, "+0.1": 1.34, "+0.2": 1.35}, "conductivity_over_the_bulk's_if_all_states_had_one_lifetime": 1.68}}, "density_of_states_at_the_chemical_potential_per_eV_and_atom_of_the_conductor": 0.194, "the_bulk's_density_of_states": 0.284, "work_function_eV": 4.46, "excess_energy_eV_per_atom": 1.298, "excess_energy_per_nominal_surface_J_m2": 2.37}, "RPBE": {"lengths_scaled_by": 1.0105, "ballistic_conductance_along": {"[001]": {"in_quanta_of_2e2_over_h": 1.03, "per_area_of_the_cross_section_per_fOhm_m2": 0.26, "the_bulk's_per_fOhm_m2": 0.227, "over_the_bulk's": 1.14, "quanta_with_the_chemical_potential_shifted_by_eV": {"-0.2": 0.512, "-0.1": 1.06, "+0.1": 1.03, "+0.2": 1.4}, "conductivity_over_the_bulk's_if_all_states_had_one_lifetime": 1.59}}, "density_of_states_at_the_chemical_potential_per_eV_and_atom_of_the_conductor": 0.217, "the_bulk's_density_of_states": 0.3, "work_function_eV": 4.31, "excess_energy_eV_per_atom": 1.0, "excess_energy_per_nominal_surface_J_m2": 1.77}, "PBEsol+SOC": {"lengths_scaled_by": 0.9957, "ballistic_conductance_along": {"[001]": {"in_quanta_of_2e2_over_h": 1.07, "per_area_of_the_cross_section_per_fOhm_m2": 0.279, "the_bulk's_per_fOhm_m2": 0.236, "over_the_bulk's": 1.18, "quanta_with_the_chemical_potential_shifted_by_eV": {"-0.2": 0.614, "-0.1": 1.03, "+0.1": 1.34, "+0.2": 1.3}, "conductivity_over_the_bulk's_if_all_states_had_one_lifetime": 1.74}}, "density_of_states_at_the_chemical_potential_per_eV_and_atom_of_the_conductor": 0.206, "the_bulk's_density_of_states": 0.286}}, "agreement_on_the_conductance_per_area": {"[001]": {"range_across_methods_as_percent_of_their_mean": 7, "it_is": "above the bulk's in every method"}}, "inside_the_wire": {"about": "In r²SCAN. The shares of the conductance along [001] weigh each state by its projections on the atoms' spheres, which favour d orbitals.", "a_bond_joins_atoms_of_the_ideal_cut_within_A": 2.89, "percent_of_the_bulk's_bonds_lost": 39, "mean_change_in_a_bond's_length_percent": -3.4, "widest_distance_across_between_nuclei_A": 5.2, "percent_of_atoms_that_lost_a_bond": 100, "percent_of_the_conductance_on_those": 100}, "structure_in_r²SCAN": {"repeat_A": [[6.3818, 0.0, 0.0]], "currents'_directions": {"[001]": [1.0, 0.0, 0.0]}, "atoms_A": [["Si", 5.983, 3.446, 7.3], ["Rh", 1.999, 3.698, 8.295], ["Si", 2.822, 5.21, 6.648], ["Rh", 4.614, 5.064, 8.493], ["Rh", 1.381, 3.599, 5.614], ["Rh", 5.054, 5.075, 5.816], ["Si", 2.882, 2.104, 6.558], ["Si", 0.44, 5.227, 9.074], ["Rh", 4.377, 2.096, 8.296], ["Si", 6.058, 6.699, 7.14], ["Rh", 4.949, 2.291, 5.516], ["Rh", 1.749, 6.709, 7.995], ["Si", 3.63, 3.503, 9.867], ["Si", 3.46, 3.73, 4.626]]}, "run_times": ["r²SCAN relaxation of a bulk crystal, in VASP, 2 runs (8 atoms): 137 to 360 s each on 16 vCPUs (AMD EPYC).", "r²SCAN bands of a bulk crystal, in VASP (8 atoms): 3,902 s on 32 vCPUs (AMD EPYC).", "PBEsol relaxation of a bulk crystal, in VASP, 2 runs (8 atoms): 53 to 428 s each on 16 vCPUs (AMD EPYC).", "PBEsol bands of a bulk crystal, in VASP (8 atoms): 1,360 s on 32 vCPUs (Intel Xeon).", "RPBE relaxation of a bulk crystal, in VASP, 2 runs (8 atoms): 86 to 319 s each on 16 vCPUs (AMD EPYC).", "RPBE bands of a bulk crystal, in VASP (8 atoms): 1,220 s on 32 vCPUs (AMD EPYC).", "PBEsol bands with spin–orbit coupling of a bulk crystal, in VASP (8 atoms): 7,324 s on 32 vCPUs (Intel Xeon).", "PBEsol relaxation of a wire, in VASP, 2 runs (14 atoms): 231 to 246 s each on 32 vCPUs (AMD EPYC, Intel Xeon).", "r²SCAN relaxation of a wire, in VASP (14 atoms): 476 s on 32 vCPUs (AMD EPYC).", "r²SCAN single point of a wire, in VASP, 4 runs (14 atoms): 368 to 667 s each on 32 vCPUs (AMD EPYC).", "r²SCAN bands of a wire, in VASP (14 atoms): 582 s on 32 vCPUs (AMD EPYC).", "r²SCAN single point of a bulk crystal, in VASP (8 atoms): 232 s on 16 vCPUs (AMD EPYC).", "PBEsol bands of a wire, in VASP (14 atoms): 308 s on 32 vCPUs (AMD EPYC).", "PBEsol single point of a bulk crystal, in VASP (8 atoms): 118 s on 16 vCPUs (AMD EPYC).", "RPBE bands of a wire, in VASP (14 atoms): 404 s on 32 vCPUs (Intel Xeon).", "RPBE single point of a bulk crystal, in VASP (8 atoms): 117 s on 16 vCPUs (AMD EPYC).", "PBEsol bands with spin–orbit coupling of a wire, in VASP (14 atoms): 912 s on 32 vCPUs (Intel Xeon)."]}